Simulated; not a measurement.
{"formula": "K3PbPu3S8", "space_group": "R-3m", "property": "relaxed structure and formation energy", "method": {"name": "r²SCAN+rVV10", "program": "dft", "known_error": "On compounds of Pa to Cm in our tests, with or without rVV10, it missed over 50 measured formation enthalpies by 0.07 to 0.08 eV per atom and 147 volumes by 2.2% on average."}, "notes": ["A learned potential took the relaxation's first steps, and DFT finished it. No distortion of lower symmetry was looked for, except any that an order of spins or orbitals brings, so the crystal may be unstable against one.", "The values with spin–orbit coupling rest on a further run, with no atom moved and the spins started along c. All the others leave it out. With Pa to Cm we haven't tested the coupling's effect on the formation energy against measurement, and it can differ much between functionals and between programs.", "The hull is built from a list of measured and predicted phases of these elements, in the same method. Most of those were relaxed by a learned potential and then loosely by DFT, which in a few left the potential's cell as it was.", "In our tests the cohesive energies of Th to Cm missed by up to 1 eV per atom.", "Without spin–orbit coupling, which lowers free atoms of Tl, Pb, Bi and Po, the cohesive energy is too high.", "The density takes Pu's mass number as 244.", "A label such as S1 counts that element's sites, in the structure's order.", "The formation energy is relative to bcc K, fcc Pb, distorted δ-Pu (not its usual form, antiferromagnetic in r²SCAN+rVV10, unlike the real metal) and orthorhombic S₈.", "Our list of phases has no other structure of this formula, so none was compared.", "A partly filled 5f shell has several states in r²SCAN, and a calculation can end in one that is up to 0.1 eV per atom above the lowest, with another gap and another ranking of the magnetic orders.", "The moments on plutonium are the spins alone, without the orbital moment, which opposes the spin and is usually as large or larger. The real moments on plutonium, and their order, may be quite different, or they may vanish. With five 5f electrons plutonium's real moment is about 1 μB at most, and with six it is zero, so a larger spin here doesn't mean a larger real moment.", "Plutonium has no stable isotope, so this crystal is radioactive.", "r²SCAN+rVV10 can give a metal moments that are too large, or that the real one lacks, and can choose the wrong order."], "caution": "Some of these results are doubtful; see the notes after them.", "values": {"formation_energy_eV_per_atom": -1.652, "energy_above_hull_meV_per_atom": 44, "cohesive_energy_eV_per_atom": 4.43, "band_gap_eV": 0.0, "states_at_fermi_level_per_eV_per_atom": 0.78, "unenhanced_sommerfeld_coefficient_mJ_per_K2_per_mol_of_atoms": 1.85, "density_g_per_cm3": 5.22, "volume_Å3_per_atom": 27.86, "magnetic_order": "ferrimagnetic", "kind_of_order_is_decided_in_this_method": false, "net_moment_μB_per_formula_unit": 4.55, "formation_energy_with_spin_orbit_eV_per_atom": -1.646, "band_gap_with_spin_orbit_eV": 0.0, "states_at_fermi_level_with_spin_orbit_per_eV_per_atom": 0.87, "dimensions_of_bonding": 3, "is_polar": false, "nearest_neighbours_Å": {"Pu–S": 2.72, "Pb–S": 2.93, "K–S": 3.18}, "neighbours": {"K": "6 S (2 at 3.18 and 4 at 3.24 Å) [KS₆ octahedron, angles 79 to 101°]", "Pb": "6 S at 2.93 Å [PbS₆ octahedron, angles 83 to 97°]", "Pu": "6 S (4 at 2.72 and 2 at 2.78 Å) [PuS₆ octahedron, angles 84 to 96°]", "S1": "3 Pu at 2.78 Å and 3 K at 3.18 Å", "S2": "2 Pu at 2.72 Å, 1 Pb at 2.93 Å and 2 K at 3.24 Å"}, "lowest_mixture_of_other_formulas": [{"formula": "K3PbPu2S6", "space_group": "C2/m", "share_of_atoms": 0.743, "formation_energy_eV_per_atom": -1.66, "structure_is_from": "Alexandria"}, {"formula": "KPu2S6", "space_group": "Immm", "share_of_atoms": 0.129, "formation_energy_eV_per_atom": -1.563, "structure_is_by_analogy": true}, {"formula": "Pu2S3", "space_group": "Pnma", "share_of_atoms": 0.119, "formation_energy_eV_per_atom": -2.157, "structure_is_by_analogy": true}, {"formula": "PbS", "space_group": "Fm-3m", "share_of_atoms": 0.009, "formation_energy_eV_per_atom": -0.671, "structure_is_from": "the Materials Project"}], "energy_above_that_mixture_meV_per_atom": 44}, "structure": {"cell": {"a": 8.201, "c": 21.528}, "sites": [["K", "9d", 0.5, 0, 0.5], ["Pb", "3a", 0, 0, 0], ["Pu", "9e", 0.5, 0, 0], ["S", "6c", 0, 0, 0.2655], ["S", "18h", 0.1549, 0.8451, 0.5985]], "relaxed_in": "r²SCAN+rVV10", "before_relaxation": {"source": "a calculated one from the Alexandria database", "space_group": "R-3m", "cell": {"a": 8.213, "c": 21.92}, "sites": [["K", "9d", 0.5, 0, 0.5], ["Pb", "3a", 0, 0, 0], ["Pu", "9e", 0.5, 0, 0], ["S", "6c", 0, 0, 0.2669], ["S", "18h", 0.1545, 0.8455, 0.6007]]}}, "notes_on_the_results": {"notes": ["The states at the Fermi level are averaged over about 0.1 eV. Its bands overlap so little that this average may be what gives it most of them, so they and the Sommerfeld coefficient are only rough.", "Through its 6 S, Pb shares edges with 6 Pu. Through its 6 S, Pu shares edges with 2 Pb and 4 Pu. That count leaves out K.", "The magnetic order is undecided, since the lowest states are too close to rank with confidence.", "In its magnetic order, a distortion shifts atoms by up to 0.01 Å, which is averaged out in the structure that is given.", "Any gap is under 0.05 eV, as the valence and conduction bands touch or nearly do. r²SCAN puts the filled 5f levels of plutonium too high and the empty ones too low, which can close a gap, and then makes its magnetic order unreliable."]}, "run_times": {"relaxation_and_ground_state": ["The learned potential PET-OMat, first guess at the structure, which DFT may not use (15 atoms): 11 s on 4 vCPUs (Intel Xeon).", "r²SCAN+rVV10 single point (15 atoms, 3×3×3 k-mesh, spin-polarised): 3.3 min on 4 vCPUs (Intel Xeon).", "r²SCAN+rVV10 single point, 10 runs (spin-polarised): from 47 s (15 atoms, 5×5×5 k-mesh, light settings) to 11 min (30 atoms, 108 k-points) on 16 vCPUs (Intel Xeon), summing to 38 min.", "r²SCAN+rVV10 relaxation, 3 runs (spin-polarised): from 3.4 min (15 atoms, 100 k-points, 6 steps) to 15 min (30 atoms, 49 k-points, 5 steps) on 16 vCPUs (Intel Xeon), summing to 25 min.", "r²SCAN+rVV10 single point with band energies, 2 runs (15 atoms, 6×6×6 k-mesh, spin-polarised): 4.0 min (bands at 34 k-points) and 4.7 min (bands at 150 k-points) on 16 vCPUs (Intel Xeon).", "r²SCAN+rVV10 single point with density of states (15 atoms, 48 k-points, 384-point k-mesh for the density of states, spin-polarised): 3.0 min on 16 vCPUs (Intel Xeon).", "r²SCAN+rVV10+SOC single point with density of states (15 atoms, 48 k-points, 384-point k-mesh for the density of states): 13 min on 16 vCPUs (Intel Xeon).", "Together these used 24 vCPU-hours."]}}